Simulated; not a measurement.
{"formula": "Na2SrGeS4", "space_group": "R3c", "property": "relaxed structure and ground state", "method": {"name": "revPBE+D3", "program": "dft", "in_general": "The crystal is relaxed with density functional theory in a plane-wave PAW code, using revPBE+D3, with spin. That is revPBE, a GGA functional, with the D3(BJ) correction for dispersion forces. DFT starts from a learned potential's guess (PET-MAD or PET-OMat) where that lies near the starting structure, and from the starting structure too where the guess goes far. A few collinear magnetic orders are tried wherever a moment survives, and the relaxation keeps the starting symmetry unless such an order lowers it. All this is at 0 K, for perfectly ordered crystals, without zero-point energy, spin–orbit coupling or a Hubbard U."}, "structure": {"cell": {"a": 23.198, "c": 6.879}, "sites": [["Na", "18b", 0.0061, 0.4644, 0], ["Na", "18b", 0.0673, 0.3574, 0.8188], ["Sr", "18b", 0.1448, 0.0083, 0.2773], ["Ge", "18b", -0.0005, 0.1894, 0.7781], ["S", "18b", 0.0026, 0.2554, 0.5332], ["S", "18b", 0.0068, 0.102, 0.68], ["S", "18b", 0.0772, 0.2517, 0.9937], ["S", "18b", 0.1867, 0.4253, 0.6164]], "relaxed_in": "revPBE+D3", "starting_structure": "a measured one from the Crystallography Open Database", "before_relaxation": {"space_group": "R3c", "cell": {"a": 23.543, "c": 6.946}, "sites": [["Na", "18b", 0.0043, 0.465, 0], ["Na", "18b", 0.0636, 0.3544, 0.8247], ["Sr", "18b", 0.1475, 0.0087, 0.2852], ["Ge", "18b", 0.0008, 0.1892, 0.7867], ["S", "18b", 0.0023, 0.2504, 0.5418], ["S", "18b", 0.0067, 0.1022, 0.6912], ["S", "18b", 0.0779, 0.2486, 0.9951], ["S", "18b", 0.1849, 0.4273, 0.6203]]}}, "values": {"volume_Å3_per_atom": 22.26, "density_g_per_cm3": 3.12, "formation_energy_eV_per_atom": -1.307, "band_gap_eV": 2.74, "least_direct_gap_eV": 2.74, "magnetic_order": "none"}, "measured": ["Measured at an unlisted temperature: a = 23.543 Å and c = 6.946 Å (Wu et al., Chemical Science, 2019; COD 1550650). The relaxed volume is 3.9% smaller. In the measured cell, the relaxed fractional coordinates put every atom within 0.12 Å of its measured place."], "notes_on_the_results": {"notes": ["Relaxed Na₂SrGeS₄: space group R3c, 48 atoms in the primitive cell, 22.26 Å³ per atom, 3.12 g/cm³", "Neighbours: Na1 has 6 S at 2.76 to 2.89 Å [NaS₆ octahedron, angles 79 to 102°]. Na2 has 6 S at 2.78 to 3.18 Å. Sr has 7 S at 2.95 to 3.17 Å. Ge has 4 S (2 at 2.22, 1 at 2.23 and 1 at 2.25 Å) [GeS₄ tetrahedron, angles 103 to 114°]. S1 has 1 Ge at 2.25 Å, 5 Na at 2.83 to 3.18 Å and 1 Sr at 3.17 Å. S2 has 1 Ge at 2.22 Å and 3 Sr (1 at 2.95, 1 at 2.96 and 1 at 3.00 Å). S3 has 1 Ge at 2.22 Å, 4 Na at 2.76 to 3.17 Å and 1 Sr at 3.10 Å. S4 has 1 Ge at 2.23 Å, 3 Na (1 at 2.78, 1 at 2.79 and 1 at 2.89 Å) and 2 Sr at 3.09 and 3.10 Å. The shortest Na–Na distance is 3.30 Å, Na–Ge 3.36 Å, Na–Sr 3.59 Å and Sr–Ge 3.62 Å.", "DFT ends in this structure both from the starting structure and from a learned potential's guess.", "Formation energy: −1.307 eV per atom, from bcc Na (space group Im-3m), fcc Sr (space group Fm-3m), Ge (space group Fd-3m) and orthorhombic S₈ (space group Fddd).", "Magnetism: no moments survive from a start with parallel spins.", "Band gap (revPBE+D3): 2.74 eV, direct, at Γ."]}, "run_times": {"this_calculation": ["The learned potential PET-MAD, first guess at the structure, which DFT may not use (48 atoms): 16 s on 4 vCPUs (Intel Xeon).", "revPBE+D3 single point, 2 runs (48 atoms, 8 k-points, spin-polarised): 62 s each on 4 vCPUs (AMD EPYC).", "revPBE+D3 single point (48 atoms, 54 k-points): 42 s on 16 vCPUs (AMD EPYC).", "revPBE+D3 relaxation, 2 runs (48 atoms): 24 s (7 k-points, 5 steps) and 29 s (8 k-points, 6 steps) on 16 vCPUs.", "revPBE+D3 single point with band energies (48 atoms, 8 k-points, bands at 26 k-points): 49 s on 16 vCPUs (AMD EPYC).", "revPBE+D3 single point with band energies (48 atoms, 8 k-points, bands at 3 k-points): 46 s on 4 vCPUs (Intel Xeon).", "s-dftd3, D3 dispersion energies at several volumes (48 atoms): 1 s on 4 vCPUs (Intel Xeon).", "Together these used 51 vCPU-minutes."]}}